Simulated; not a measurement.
{"film": "amorphous In–Ga–Zn oxide (In:Ga:Zn = 5:1:3)", "defect": "none", "method": "Plane-wave PAW DFT in VASP 6.6.1, with the potentials In_d, Ga_d_GW, Zn, O and H, at 450 eV, in a periodic amorphous cell of about 72 metal atoms, made self-consistent at the one k-point (¼, ¼, ¼). Each run begins with a rough one in PBEsol, which in a charged cell gives a BRMIX warning, as it starts from neutral atoms. Every run is a single point at a structure that r²SCAN relaxed in our DFT code, in a cell that a learned potential had quenched. r²SCAN and LAK are meta-GGAs, and HSE06 is a screened hybrid. A quadrupole coupling, as NMR sees it, is C_Q = eQV_zz/h, where V_zz is the largest principal value in size of the electric field gradient at the nucleus, with the atoms at rest and no spin. η is that tensor's asymmetry, from 0 to 1, and near 1 the sign of C_Q means little. Q is 2.85783 for ²H, −25.58 for ¹⁷O, 772 for ¹¹⁵In, 107 for ⁷¹Ga and 122 for ⁶⁷Zn, in mb (Pyykkö, Mol. Phys. 116, 1328, 2018), the last good to 8%. The cores are frozen, so their polarisation is left out. Semicore r²SCAN frees the s and p shells under the metals' d shells, with their _sv_GW potentials at 520 eV. In, Ga and Zn count as bonded to O within 2.65, 2.35 and 2.5 Å, and to H within 2.45, 2.2 and 2.25, and H to O within 1.3.", "film's_making": "The film is modelled by 6 cubic, periodic and stoichiometric cells of 168 atoms, with no surface and no hydrogen of their own. A learned potential cooled each from a melt, at 10 K/ps from 1,900 to 700 K, at no pressure. 2 more of this film's cells were dropped for beginning to crystallise. r²SCAN relaxed the cells to zero pressure, though a cube keeps a shear stress of about 1 GPa, and aged them: it put a vacancy (neutral, and +2) or a proton at each O, or a hydride beside each metal atom, relaxed, undid that and relaxed again, and kept any form that was over 0.04 eV lower with no O–O or metal–metal bond. A wider search can still find lower ones. A sputtered or ALD film isn't made so, and its structure may differ.", "known_errors": "Against PySCF's r²SCAN with all electrons in 11 small molecules, the gradients at In, Ga and Zn were on average 10 to 12% too small with the usual potentials, and 2 to 4% with semicore ones, which free the next s and p shells. With either they were about 4% too small at O, and 3% too large at H. In four cells of amorphous InGaZnO₄, semicore potentials raised In's by 10%, Ga's by 9% and Zn's by 4%. No value here is corrected for that. In five defects' cells with the usual potentials, a cutoff of 600 eV or four k-points moved an element's in r²SCAN by under 1% on average. No larger cell was tried, and no second code has repeated a film.", "lab_check": "Against seven measured couplings of Zn, Ga and O in crystalline oxides and hydroxides, r²SCAN's median miss was 20%, which misses our bar of 15%, LAK's 20% and HSE06's 18%. r²SCAN's were 20 to 26% too small at three Ga, 43% at the one Zn, and up to 17% too large at three O. With semicore potentials, which we tried afterwards, its median miss was 18%. We found none at In or H, or in a film.", "summary_of": "Quadrupole couplings", "density_g/cm³": 6.31, "cells": 6, "the mean size of ¹¹⁵In's C_Q over a cell's atoms, in MHz": {"values": 6, "mean": {"r²SCAN": 197, "LAK": 195, "HSE06": 208, "semicore r²SCAN": 213}, "standard_deviation": {"r²SCAN": 11, "LAK": 10, "HSE06": 11, "semicore r²SCAN": 10}, "least": {"r²SCAN": 178, "LAK": 176, "HSE06": 187, "semicore r²SCAN": 195}, "most": {"r²SCAN": 207, "LAK": 205, "HSE06": 218, "semicore r²SCAN": 223}}, "the mean size of ¹⁷O's C_Q over a cell's atoms, in MHz": {"values": 6, "mean": {"r²SCAN": 3.0, "LAK": 2.8, "HSE06": 3.15, "semicore r²SCAN": 2.99}, "standard_deviation": {"r²SCAN": 0.12, "LAK": 0.11, "HSE06": 0.13, "semicore r²SCAN": 0.12}, "least": {"r²SCAN": 2.8, "LAK": 2.62, "HSE06": 2.93, "semicore r²SCAN": 2.79}, "most": {"r²SCAN": 3.11, "LAK": 2.91, "HSE06": 3.26, "semicore r²SCAN": 3.1}}, "the mean size of ⁶⁷Zn's C_Q over a cell's atoms, in MHz": {"values": 6, "mean": {"r²SCAN": 20.6, "LAK": 21.0, "HSE06": 21.1, "semicore r²SCAN": 21.4}, "standard_deviation": {"r²SCAN": 1.0, "LAK": 1.0, "HSE06": 1.0, "semicore r²SCAN": 1.0}, "least": {"r²SCAN": 19.5, "LAK": 19.9, "HSE06": 19.9, "semicore r²SCAN": 20.2}, "most": {"r²SCAN": 21.9, "LAK": 22.3, "HSE06": 22.5, "semicore r²SCAN": 22.6}}, "the mean size of ⁷¹Ga's C_Q over a cell's atoms, in MHz": {"values": 6, "mean": {"r²SCAN": 14.9, "LAK": 14.9, "HSE06": 15.5, "semicore r²SCAN": 16.2}, "standard_deviation": {"r²SCAN": 2.2, "LAK": 2.3, "HSE06": 2.3, "semicore r²SCAN": 2.4}, "least": {"r²SCAN": 11.2, "LAK": 11.2, "HSE06": 11.7, "semicore r²SCAN": 12.4}, "most": {"r²SCAN": 17.6, "LAK": 17.7, "HSE06": 18.3, "semicore r²SCAN": 19.2}}}